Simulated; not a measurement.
{"material": "amorphous Ta₇₀Bi₃₀ oxide", "family": "optical oxide films and glasses", "design": {"base": "Ta", "second": "Bi", "second_percent": 30, "third": null, "third_percent": 0, "fourth": null, "fourth_percent": 0}, "nominal_atomic_percent": {"Bi": 9.38, "O": 68.75, "Ta": 21.88}, "method": "One cell of this glass, which learned potentials quenched from the melt and DFT then relaxed. One cell's values scatter about the glass's. Springs kept the hot anions from pairing. So fast a quench leaves more disorder than a real glass has, and the composition may really crystallise or unmix. VASP then calculated the cells in r²SCAN+rVV10 at one k-point, without spin. A cell counts as relaxed if no force is over 0.15 eV/Å. A learned potential proposes how the ions follow a strain or a field, and directions in which it slides are pinned. That can leave one cell's modulus a fifth too high. The moduli are Voigt's averages, an upper bound. Neighbours are counted within 1.32 times the cation's usual distance to its three nearest anions, and their means are over the cations. The mean bond length averages each kind of bond's median. The formation energy is from the elements' crystals and molecules, whose runs had their own cutoff and k-meshes, with no correction. The electrons' responses are plain r²SCAN's. ε∞ and the Born charges are from our DFT code, by perturbation theory on a 3×3×3 mesh, and the ions' part of κ from its r²SCAN+rVV10 forces at one k-point. For the charges and the ions' part, our DFT code first relaxed each cell's atoms and volume again, in r²SCAN+rVV10. ε∞, the other values and any relaxed structure shown are of the cells as VASP had relaxed them. The spectrum is VASP's, of independent electrons on a 2×2×2 mesh, with the empty bands raised by HSE06's shift. Tauc's line is fitted where α is 30,000 to 200,000 per cm, and no gap is given where it ends well below the cells' lowest transitions. The index is at 633 nm, from our DFT code's ε∞, with that spectrum's dispersion.", "check_against_measurements": {"summary": "Against measurements on dense films and bulk glasses of oxides and oxynitrides, this method's mean error, and its root-mean-square error in a change, were: density 1% low and 5% (45 cases); Young's modulus 18% low and 21% (29 cases); index 1% high and 3% (34 cases); dielectric constant κ 3% low and 37% (76 cases); Tauc gap 13% low and 23% (31 cases, and 1 with no value). Over amorphous materials of all sorts, they were 1% high and 2% for 50 bond lengths, and 1% high and 13% for 53 coordination numbers. No formation energy or thermal conductivity was compared. Those cases had ε∞, the Born charges and the forces from VASP, so the index and κ with our DFT code's haven't been compared with measurements.", "properties": {"density": {"bar": "met", "least_change_taken_as_resolved": "12%"}, "Young's modulus": {"bar": "missed, with an error in a change of 21% (23% among films), against a bar of 11% and 64% for predicting no change", "least_change_taken_as_resolved": "26%"}, "refractive index": {"bar": "missed, with an error in a change of 4.1% among films, against a bar of 3.5% and 19% for predicting no change", "least_change_taken_as_resolved": "7%"}, "dielectric constant κ": {"bar": "missed, with an error in a change of 37% (45% among films), against a bar of 15% and 90% for predicting no change", "least_change_taken_as_resolved": "57%"}, "Tauc gap": {"bar": "missed, with an error in a change of 23%, against a bar of 9% and 39% for predicting no change", "least_change_taken_as_resolved": "26%"}, "mean bond length": {"bar": "missed, with an error in a change of 2.7% among films, against a bar of 2% and 22% for predicting no change", "least_change_taken_as_resolved": "4%"}, "mean coordination number": {"bar": "missed, with an error in a change of 13% (15% among films), against a bar of 10% and 69% for predicting no change", "least_change_taken_as_resolved": "17%"}}}, "atoms_in_the_cell": {"Bi": 10, "O": 70, "Ta": 22}, "density_g_per_cm3": 8.254, "youngs_modulus_gpa": 98.714, "mean_coordination": 5.812, "mean_bond_length_angstrom": 2.099, "formation_energy_ev_per_atom": -2.65, "static_dielectric_constant": 33.286, "refractive_index": 2.254, "tauc_gap_ev": 4.146, "bulk_modulus_gpa": 81.614, "shear_modulus_gpa": 38.013, "electronic_dielectric_constant": 4.832, "hse06_gap_between_levels_at_gamma_ev": 4.069, "failures": [], "structure_from_the_learned_potential": {"cubic_cell_side_angstrom": 11.363, "positions_angstrom": {"Bi": [[10.795, 0.677, 3.976], [1.107, 8.383, 9.881], [8.144, 5.643, 9.621], [1.423, 8.192, 3.561], [7.947, 0.272, 6.635], [1.307, 10.562, 6.68], [3.657, 6.124, 5.735], [7.397, 1.683, 3.688], [4.726, 6.354, 9.201], [10.473, 3.827, 2.446]], "O": [[10.696, 6.44, 5.179], [4.119, 10.047, 5.948], [3.229, 3.355, 9.596], [10.971, 1.88, 1.491], [3.329, 10.859, 0.249], [10.55, 7.403, 2.761], [9.507, 2.401, 3.622], [0.092, 9.035, 7.989], [7.838, 8.015, 9.17], [9.801, 6.544, 8.077], [6.344, 10.126, 7.536], [6.082, 9.078, 1.725], [9.641, 1.683, 8.223], [7.683, 2.377, 6.252], [8.478, 4.679, 2.818], [0.135, 3.494, 9.089], [7.127, 0.613, 9.251], [9.87, 10.444, 1.286], [2.315, 4.208, 1.927], [7.559, 10.217, 11.168], [1.519, 4.414, 11.072], [9.747, 1.038, 10.692], [1.094, 10.983, 1.83], [3.991, 7.379, 0.26], [1.731, 1.584, 10.914], [3.41, 9.237, 2.556], [5.661, 6.701, 2.97], [4.485, 7.714, 7.449], [0.96, 7.146, 0.701], [9.141, 8.601, 6.335], [8.557, 7.991, 1.007], [4.067, 4.733, 0.263], [1.201, 0.701, 8.366], [6.026, 4.098, 2.312], [8.909, 10.179, 8.61], [7.897, 3.511, 8.791], [6.514, 5.563, 8.11], [2.423, 6.281, 9.928], [2.405, 4.725, 4.712], [3.428, 5.291, 7.779], [9.869, 5.473, 0.492], [7.476, 2.77, 11.32], [4.698, 0.184, 3.05], [10.424, 7.987, 10.311], [8.672, 4.904, 6.547], [2.828, 9.937, 8.623], [3.979, 0.918, 9.162], [6.459, 5.372, 10.957], [6.379, 4.64, 5.16], [3.025, 6.652, 2.437], [2.42, 11.208, 4.126], [2.794, 1.818, 1.972], [0.757, 10.515, 10.55], [5.302, 9.211, 9.585], [4.679, 2.364, 0.252], [0.794, 5.688, 7.706], [10.947, 3.539, 6.376], [8.069, 6.836, 4.401], [3.901, 2.314, 4.47], [5.265, 3.098, 7.374], [0.818, 2.559, 3.944], [3.318, 0.993, 6.596], [8.727, 0.279, 4.667], [1.981, 3.157, 7.438], [11.178, 9.258, 4.717], [8.563, 9.235, 3.421], [6.093, 0.508, 5.339], [11.279, 0.787, 6.131], [7.529, 0.213, 2.183], [2.252, 7.634, 5.389]], "Ta": [[9.608, 8.478, 8.141], [7.117, 9.811, 9.438], [2.499, 0.052, 10.024], [2.481, 3.224, 3.641], [3.672, 2.33, 7.893], [7.897, 9.838, 1.676], [10.221, 7.21, 0.81], [11.054, 0.265, 0.539], [1.756, 4.612, 8.966], [4.545, 9.519, 7.719], [10.537, 5.381, 6.66], [2.528, 5.977, 0.678], [4.26, 0.402, 4.908], [7.056, 3.992, 6.909], [9.616, 8.091, 4.443], [0.007, 2.184, 7.68], [2.957, 11.203, 2.218], [5.93, 3.801, 0.518], [7.04, 5.5, 3.616], [4.621, 7.921, 1.935], [8.33, 1.872, 9.785], [2.85, 2.994, 0.325]]}}, "structure_relaxed_by_dft": {"cubic_cell_side_angstrom": 11.309, "positions_angstrom": {"Bi": [[10.827, 0.741, 4.012], [1.132, 8.28, 9.749], [8.103, 5.616, 9.664], [1.393, 8.186, 3.186], [7.967, 0.217, 6.648], [1.403, 9.922, 6.102], [3.663, 6.333, 5.78], [7.413, 1.721, 3.788], [4.711, 6.426, 9.17], [10.435, 3.85, 2.533]], "O": [[10.659, 6.395, 5.146], [3.993, 10.179, 6.136], [3.079, 3.117, 9.597], [10.854, 1.826, 1.652], [3.337, 10.938, 0.216], [10.494, 7.383, 2.734], [9.532, 2.493, 3.84], [0.105, 8.745, 7.845], [7.756, 7.961, 9.167], [9.597, 6.396, 8.028], [6.312, 10.113, 7.587], [6.087, 9.047, 1.696], [9.66, 1.625, 8.128], [7.557, 2.315, 6.245], [8.399, 4.597, 2.812], [0.073, 3.523, 8.977], [7.175, 0.64, 9.184], [9.861, 10.335, 1.249], [2.245, 4.22, 1.927], [7.583, 10.275, 11.137], [1.457, 4.387, 11.009], [9.794, 1.084, 10.662], [1.101, 10.804, 1.858], [4.002, 7.302, 0.231], [1.528, 1.507, 11.061], [3.398, 9.199, 2.435], [5.606, 6.661, 3.002], [4.275, 7.903, 7.557], [0.946, 7.13, 0.716], [9.082, 8.535, 6.298], [8.47, 7.937, 0.989], [3.995, 4.648, 0.247], [1.451, 1.035, 8.473], [5.953, 4.07, 2.307], [8.935, 10.086, 8.589], [7.959, 3.534, 8.714], [6.513, 5.555, 8.065], [2.442, 6.23, 9.896], [2.554, 4.829, 4.726], [3.432, 5.325, 7.742], [9.81, 5.426, 0.514], [7.432, 2.761, 11.219], [4.673, 0.163, 2.988], [10.321, 7.89, 10.204], [8.62, 4.795, 6.356], [2.624, 9.782, 8.759], [4.047, 0.537, 8.822], [6.316, 5.301, 10.889], [6.235, 4.632, 5.183], [2.987, 6.648, 2.423], [2.442, 11.012, 4.145], [2.711, 1.823, 2.036], [0.743, 10.438, 10.469], [5.287, 9.247, 9.7], [4.58, 2.287, 0.27], [0.751, 5.744, 7.703], [10.958, 3.523, 6.268], [8.033, 6.768, 4.363], [4.055, 2.347, 4.301], [5.224, 3.063, 7.478], [0.924, 2.629, 4.022], [3.226, 1.241, 6.344], [8.759, 0.266, 4.667], [1.984, 3.25, 7.359], [11.159, 9.239, 4.66], [8.521, 9.186, 3.423], [6.081, 0.403, 5.284], [0.095, 0.705, 6.158], [7.549, 0.26, 2.219], [2.187, 7.871, 5.233]], "Ta": [[9.559, 8.36, 8.131], [7.118, 9.775, 9.436], [2.367, 0.102, 9.887], [2.568, 3.309, 3.666], [3.612, 2.238, 7.853], [7.91, 9.85, 1.68], [10.138, 7.181, 0.771], [11.061, 0.285, 0.578], [1.692, 4.566, 8.89], [4.461, 9.734, 7.933], [10.456, 5.317, 6.616], [2.512, 5.919, 0.649], [4.242, 0.436, 4.862], [6.992, 3.977, 6.911], [9.533, 8.012, 4.445], [0.086, 2.124, 7.52], [2.998, 11.173, 2.096], [5.851, 3.717, 0.508], [6.95, 5.422, 3.616], [4.646, 7.888, 1.89], [8.384, 1.891, 9.716], [2.739, 2.934, 0.356]]}}, "run_times": ["r²SCAN response to a field in our DFT code, 8 runs (96 to 103 atoms): 42 to 52 s each on one H100.", "r²SCAN+rVV10 relaxation in our DFT code, 4 runs (96 to 103 atoms): 95 to 338 s each on 8 vCPUs (AMD EPYC, Intel Xeon).", "r²SCAN+rVV10 force constants in our DFT code, along moves proposed by the learned potential PET-MAD-S 1.6, 4 runs (96 to 103 atoms): 183 to 239 s each on 8 vCPUs (AMD EPYC)."]}